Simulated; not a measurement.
{"formula": "Ag2CuRhF6", "space_group": "P2_1/c", "property": "band gap under pressure", "method": {"name": "r²SCAN, from cells of slightly less and more volume with the shape and atoms relaxed, at 0 K", "program": "dft", "known_error": "In our tests of r²SCAN on nine mostly stiff crystals without moments, the gap's dE/d ln V was on average 1.0 eV from the measured one and its dE/dP 7 meV per GPa, though a soft crystal's error per GPa can be many times that."}, "notes": ["The remaining notes are on the crystal's structure and ground state.", "r²SCAN puts Cu's and Ag's filled d levels too high, so such a compound's gap is typically 1 to 2 eV too narrow, and can close."], "caution": "Some of these results are doubtful; see the notes after them.", "structure": {"cell": {"a": 5.7, "b": 5.65, "c": 9.772, "beta": 125.39}, "sites": [["Ag", "4e", 0.2386, 0.0431, 0.7483], ["Cu", "2a", 0, 0, 0], ["Rh", "2d", 0.5, 0, 0.5], ["F", "4e", 0.1694, 0.2041, 0.4561], ["F", "4e", 0.2507, 0.7121, 0.4531], ["F", "4e", 0.3422, 0.0126, 0.2531]], "relaxed_in": "r²SCAN", "starting_structure": "a calculated one from the Alexandria database"}, "values": {"gap_slope_with_pressure_meV_per_GPa": 1.9, "gap_slope_with_log_volume_eV": -0.17, "least_direct_gap_slope_with_log_volume_eV": -0.4, "hydrostatic_bulk_modulus_GPa": 89.8}, "ground_state": {"method": "r²SCAN", "program": "dft", "energy_above_hull_meV_per_atom": 68, "band_gap_eV": 0.4, "magnetic_order": "none"}, "notes_on_the_results": {"notes": ["With 1% less and more volume (steps of 0.01 in ln V), and the shape and atoms relaxed, the pressure changes by +0.92 and −0.88 GPa, which is a bulk modulus of 89.8 GPa. Each 1% of volume changes a by 0.12%, b by 0.55% and c by 0.27%, and the angles too.", "The r²SCAN gap changes by +2 meV when squeezed and by −1 meV when stretched, so dE/d ln V is −0.17 eV and dE/dP is 1.9 meV per GPa.", "The least direct gap changes by +4 meV when squeezed and by −4 meV when stretched, so its dE/d ln V is −0.40 eV and its dE/dP is 4.5 meV per GPa.", "A slope of under 1 eV in the volume is within the method's error, so even its sign is unsure."]}, "run_times": {"this_property": ["r²SCAN relaxation in a fixed cell, 9 runs (20 atoms, 150 k-points): from 8 s (1 step) to 60 s (4 steps) on 16 vCPUs, summing to 4.7 min.", "r²SCAN single point with band energies, 3 runs (20 atoms, 96 k-points, bands at 59 k-points): 6 to 18 s each on 16 vCPUs, summing to 39 s.", "Together these used 85 vCPU-minutes."]}}